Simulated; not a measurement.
{"formula": "BeSeO3·H2O", "space_group": "P2_12_12_1", "property": "point defect", "of": {"defect": "C on O's site", "site": ["O", "4a", 0.21, 0.8302, 0.8841]}, "method": {"name": "HSE06 supercell at one k-point, with the atoms held where r²SCAN left them after a search in PBEsol, and corrected for its size", "program": "VASP 6.6.1, with our DFT code for the band gap and the permittivities, and pydefect 0.10.1 for the correction"}, "notes": ["The remaining notes are on the crystal's structure and ground state.", "The gap in r²SCAN is typically 20 to 30% too narrow, by our tests."], "caution": "Some of these results are doubtful; see the notes after them.", "values": {"host_band_gap_eV": 6.58, "stable_charges": null, "transition_levels": [{"charges": "+4/+3", "above_valence_band_eV": 0.71, "below_conduction_band_eV": 5.87}, {"charges": "+3/+2", "above_valence_band_eV": 0.75, "below_conduction_band_eV": 5.83}, {"charges": "+2/+1", "above_valence_band_eV": 1.75, "below_conduction_band_eV": 4.82}, {"charges": "+1/-1", "above_valence_band_eV": null, "below_conduction_band_eV": null}, {"charges": "-1/-2", "above_valence_band_eV": 3.59, "below_conduction_band_eV": 2.98}]}, "structure": {"cell": {"a": 5.593, "b": 7.524, "c": 7.819}, "sites": [["Be", "4a", 0.114, 0.2383, 0.2323], ["H", "4a", 0.1325, 0.5918, 0.5588], ["H", "4a", 0.2269, 0.5381, 0.1845], ["Se", "4a", 0.2077, 0.0842, 0.5764], ["O", "4a", 0.091, 0.0874, 0.0836], ["O", "4a", 0.1614, 0.767, 0.2117], ["O", "4a", 0.21, 0.8302, 0.8841], ["O", "4a", 0.2336, 0.4152, 0.142]], "relaxed_in": "r²SCAN", "starting_structure": "a calculated one from the Materials Project"}, "ground_state": {"method": "r²SCAN", "program": "our DFT code", "energy_above_hull_meV_per_atom": 0, "magnetic_order": "none"}, "notes_on_the_results": {"notes": ["Charges from +4 to −2 were calculated, in a supercell of 128 atoms whose images lie 11.2 Å apart. There, at one mean-value k-point, away from Γ, VASP relaxed 24 defect structures with PBEsol, and then, with r²SCAN, the best at each charge that the defect held. A relaxation stops, often at its first step in the second functional, once it is predicted to gain under 4 meV more in the first or 8 meV in the second, and that gain is counted. One that runs out of steps may have up to 50 meV left. The size correction (after Kumagai and Oba) uses a static permittivity of 4.4 to 6.1 by axis. Of three sites it is on the one that is lowest at a charge of −2, by 0.28 and 0.81 eV in PBEsol. Its other charges were started only there, and on another site its levels may differ. Of the four sites that O has, only three were calculated.", "VASP then ran HSE06 on seven of the defect's structures and on the perfect cell, with the atoms held. Those are the states that were stable in r²SCAN or might become so, and the hybrid hasn't tested any other charge. The valence-band top is the perfect cell's highest level, moved by r²SCAN's step from its k-point to the true top, and the gap of 6.6 eV is HSE06's by our DFT code.", "The study in r²SCAN has these doubts. The closed shell at a charge of 0 came out unstable beside a stable open one, from whose structure it wasn't started. So a lower form or spin of it may have been missed, and its energy and levels aren't settled. That charge may be the lowest in mid-gap, so the energy there isn't settled. The hybrid ran only on its structures, so a level beside a charge of 0 isn't settled here either.", "As the Fermi level rises through the gap, the defect's charge seems to go from +4 to +3, then +2, then +1, then −1, then −2. (+4/+3) lies 0.71 eV above the valence-band top and 5.87 eV below the conduction-band bottom. (+3/+2) lies 0.75 eV above the valence-band top and 5.83 eV below the conduction-band bottom. (+2/+1) lies 1.75 eV above the valence-band top and 4.82 eV below the conduction-band bottom. (+1/−1) isn't settled, and came out 3.15 eV above the valence-band top and 3.43 eV below the conduction-band bottom. It takes more than one electron at once (negative U), and there the charge 0 lies 0.25 eV higher. (−1/−2) lies 3.59 eV above the valence-band top and 2.98 eV below the conduction-band bottom.", "Counting from the valence-band top, the study from r²SCAN's energies, in the same gap, has (+4/+3) at 0.63 eV; (+3/+2) at 0.84 eV; (+2/+1) at 1.75 eV; (+1/−1) at 3.04 eV; (−1/−2) at 3.61 eV. Not all of that study's levels are settled.", "At a charge of −2, it has 1 Be at 1.76 Å and 2 Se at 1.79 to 1.84 Å, where O had 1 Be at 1.63 Å and 1 Se at 1.70 Å, and lies 0.4 Å off the site, and one H atom has moved 1.3 Å towards the defect's site. At a charge of −1, with one unpaired electron and 70% of the atoms' spin on one C, it has 1 Be at 1.82 Å and 2 Se at 1.90 to 1.94 Å, where O had 1 Be at 1.63 Å and 1 Se at 1.70 Å, and lies 0.3 Å off the site, and one H atom has moved 1.3 Å towards the defect's site. At a charge of +1, with one unpaired electron and 63% of the atoms' spin on one Se, it has 1 O at 1.20 Å, where O had 1 Be at 1.63 Å and 1 Se at 1.70 Å (of which 1 Be is now 1.86 Å away and 1 Se is now 2.18 Å away), and lies 0.4 Å off the site, and one O atom has moved 1.5 Å towards the defect's site. At a charge of +2, it has 1 O at 1.18 Å, where O had 1 Be at 1.63 Å and 1 Se at 1.70 Å (of which 1 Be is now 1.88 Å away and 1 Se is now 2.28 Å away), and lies 0.3 Å off the site, and one O atom has moved 1.5 Å towards the defect's site. At a charge of +3, with one unpaired electron and 55% of the atoms' spin on one Se, it has 1 O at 1.15 Å, where O had 1 Be at 1.63 Å and 1 Se at 1.70 Å (of which 1 Be is now 3.20 Å away and 1 Se is now 2.51 Å away), and lies 0.7 Å off the site, and one Be atom has moved 2.5 Å away from the defect's site.", "At a charge of +3, HSE06 leaves a force of 1.1 eV/Å, net of any in the perfect cell, on an atom, so that state might gain up to some tenths of an eV by relaxing.", "No charge more positive than +4 was calculated, though it may reach one, so a level may be missing. Only the nearest neighbours are listed, so longer bonds may be left out.", "The charge +3 is stable by only 0.02 eV, which is within this method's error, so it may not be stable at all. In the study in r²SCAN, the last hole at a charge of +4 and +3 is bound hardly more deeply, if at all, than one that traps itself in the perfect crystal, which gains 0.72 eV with its self-interaction avoided. So it may belong or pass to the host, and those charges may not be stable. HSE06 often makes so wide a gap too narrow, by a few tenths of an eV or, in the widest, by over 2 eV, so levels may lie further from one edge or both than is given, and one just inside the true gap may be missed."], "on_the_method": {"known_error": "Only two deep acceptors' levels were checked, which were 0.06 and 0.13 eV deeper than measured."}}, "run_times": {"this_property": ["Our DFT code, r²SCAN single point (32 atoms, 36 k-points): 30 s on 4 vCPUs (Intel Xeon).", "Our DFT code, HSE06 single point with band energies (32 atoms, 16 k-points, bands at 1 k-point): 62 s on 16 vCPUs (AMD EPYC).", "Our DFT code, r²SCAN single point with band energies (32 atoms, 54 k-points, bands at 4 k-points): 25 s on 4 vCPUs (AMD EPYC).", "Our DFT code, r²SCAN DFPT Γ-point phonons, permittivity and Born charges with their ground state (32 atoms, 36 k-points, further k-points of its own for the field's response): 80 s on 16 vCPUs (AMD EPYC).", "pydefect, finite-size charge corrections, 36 runs: 2 to 3 s each on 4 vCPUs, summing to 95 s.", "Its runs, timed or not, include those on the perfect crystal, and the semilocal search for the defect's structures."]}}